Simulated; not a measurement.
{"formula": "Pr3Rh4Sn13", "space_group": "Pm-3n", "property": "electric field gradients and quadrupole couplings", "method": {"name": "r²SCAN", "program": "our DFT code", "known_error": "In our tests on 74 crystals, 83 quadrupole couplings of various elements lay typically 10% from the measured ones, and within 25% four times in five, though small ones can be far off."}, "notes": ["The gradients are for atoms at rest. Vzz is the tensor's principal value of largest size. A site's number counts its element's sites in the structure's order.", "Spin–orbit coupling is left out, which can move the gradients at and beside Sn. In our tests it moved some heavy elements' by next to nothing, and Bi's in Bi₂Se₃ by over half.", "In our tests on five metals of lanthanides with 4f in the core, each relaxed in both codes, our DFT code's and VASP's gradients at atoms other than the lanthanide and Pt differed by up to a quarter, and small ones and their asymmetries by more.", "The remaining notes are on the crystal's structure and ground state.", "Pr is calculated as trivalent, with its 4f electrons held in the core, so their moment and levels are left out. Its PAW file is pslibrary's, regenerated with an added f projector that was set by agreement with VASP.", "The ground state's values with spin–orbit coupling are our DFT code's without it, plus the changes that VASP finds in r²SCAN, since our DFT code can't add it with our PAW files that hold 4f electrons in the core."], "caution": "Some of these results are doubtful; see the notes after them.", "values": {"sites": {"Pr": {"Vzz_1e21_V_per_m2": null}, "Rh": {"Vzz_1e21_V_per_m2": 2.26, "asymmetry": 0.0, "Vzz_axis": "along ⟨111⟩"}, "Sn1": {"Vzz_1e21_V_per_m2": 0.0}, "Sn2": {"Vzz_1e21_V_per_m2": 20.3, "asymmetry": 0.66}}}, "structure": {"cell": {"a": 9.773}, "sites": [["Pr", "6c", 0.25, 0, 0.5], ["Rh", "8e", 0.25, 0.25, 0.25], ["Sn", "2a", 0, 0, 0], ["Sn", "24k", 0, 0.1535, 0.3057]], "relaxed_in": "r²SCAN", "starting_structure": "a calculated one from the Materials Project"}, "ground_state": {"method": "r²SCAN", "program": "our DFT code", "energy_above_hull_meV_per_atom": 0, "magnetic_order_without_4f_moments": "none"}, "notes_on_the_results": {"notes": ["In 10²¹ V/m², Vzz comes out as +9.47 (asymmetry 0.00) at Pr. That isn't given as a value, since the 4f electrons are frozen as a round shell, which leaves out their own gradient.", "Among the atoms of Rh, Vzz lies along 4 different directions.", "By Löwdin's projections, Rh's d orbitals hold 8.48 electrons, and dxy + dx²−y² − (dxz + dyz)/2 − dz² is +0.07, with z along the axis of Vzz. These counts move charge from anions to cations, so they compare only between sites with like neighbours, and to about 0.03 electron. A positive imbalance makes Vzz more positive, but uneven p orbitals, which aren't counted, often outweigh it.", "At Sn2, a coarser mesh of k-points may change the gradient by up to a quarter, or by 0.04 × 10²¹ V/m² where it is small."]}, "run_times": {"this_property": ["Our DFT code, r²SCAN single point with electric field gradients, 2 runs (40 atoms): 20 s (108 k-points) and 24 s (54 k-points) on 16 vCPUs (Intel Xeon).", "Our DFT code, r²SCAN single point (40 atoms, 5×5×5 k-mesh): 41 s on 16 vCPUs (Intel Xeon).", "Together these used 23 vCPU-minutes."]}}